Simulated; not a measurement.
{"formula": "NbRuSb", "space_group": "F-43m", "property": "point defect", "of": {"defect": "Sb vacancy"}, "method": {"name": "r²SCAN supercell at one k-point, searched from several starting structures in PBEsol, corrected for its size, and set against HSE06's band edges", "program": "VASP 6.6.1, with our DFT code for the band edges and the permittivity, and pydefect 0.10.1 for the correction", "known_error": "This sort of defect wasn't checked systematically, but donors' levels deeper than 0.1 eV were 0.4 eV from measured ones on average, and anion vacancies' 0.6 eV; formation energies were 0.5 eV off for Schottky and Frenkel pairs, nearly all in halides, and a like calculation of neutral oxygen vacancies was 0.8 eV off."}, "notes": ["This method has missed carriers that trap themselves on low-spin Co in its oxides, so it may miss one on Ru here, and a level near a band edge may in truth be deeper."], "caution": "The crystal's structure or ground state is in some doubt; see the notes after the results.", "values": {"host_band_gap_eV": 1.02, "stable_charges": null, "transition_levels": [{"charges": "+1/0", "above_valence_band_eV": null, "below_conduction_band_eV": null}], "formation_energy_with_fermi_level_at_valence_band_top_eV": {"+1": 4.03, "0": null}, "formation_energy_with_fermi_level_in_mid_gap_eV": 4.54, "growth_for_these_energies": {"favours_the_defect": "most", "chemical_potentials_from_elements_at_0_K_eV": {"Sb": -0.97}, "in_equilibrium_with": ["solid NbRu (structure by analogy)"]}, "opposite_growth": {"chemical_potentials_from_elements_at_0_K_eV": {"Sb": -0.07}, "in_equilibrium_with": ["solid RuSb₂ from the Materials Project", "solid NbSb₂ from the Materials Project"], "adds_to_formation_energy_eV": 0.9}, "unpaired_electrons": {"+1": 0, "0": 1}}, "structure": {"cell": {"a": 6.162}, "sites": [["Nb", "4a", 0, 0, 0], ["Ru", "4c", 0.25, 0.25, 0.25], ["Sb", "4b", 0.5, 0.5, 0.5]], "relaxed_in": "r²SCAN", "starting_structure": "a calculated one from the Materials Project"}, "ground_state": {"method": "r²SCAN", "program": "our DFT code", "energy_above_hull_meV_per_atom": 0, "magnetic_order": "none"}, "notes_on_the_results": {"notes": ["Charges from +3 to −3 were calculated, in a supercell of 48 atoms whose images lie 10.7 Å apart. There, at one mean-value k-point, away from Γ, VASP relaxed 18 defect structures with PBEsol, and then, with r²SCAN, the best at each charge that the defect held. A relaxation stops, often at its first step in the second functional, once it is predicted to gain under 4 meV more in the first or 8 meV in the second, and that gain is counted. One that runs out of steps may have up to 50 meV left. The size correction (after Kumagai and Oba) uses a static permittivity of 35.", "Aligned by the mean electrostatic potential, HSE06's valence-band top lies 0.29 eV below r²SCAN's, and its conduction-band bottom 0.17 eV above r²SCAN's, whose gap is 0.55 eV with the supercell's settings. These values leave out spin–orbit coupling, which narrows the ground state's gap by 0.02 eV. Unless it is said below, a deep level stays put while those edges move, so its depth changes by that edge's shift.", "At a charge of +1, its 4 nearest Ru (at first 2.67 Å away) move about 0.1 Å inwards, and its 6 nearest Nb (at first 3.08 Å away) move about 0.05 Å outwards. At a charge of −1, its 4 nearest Ru (at first 2.67 Å away) move about 0.05 Å inwards, and its 6 nearest Nb (at first 3.08 Å away) move by under 0.05 Å on average. At a charge of −3, its 4 nearest Ru (at first 2.67 Å away) move by under 0.05 Å on average, and its 6 nearest Nb (at first 3.08 Å away) move by up to 0.1 Å outwards and 0.1 Å inwards.", "At a charge of −1 the defect can capture a hole from the valence-band top, which frees 0.60 eV. Its luminescence isn't settled, since its level (0/−1) turns on whether one of its orbitals moves with a band edge, which is in doubt, so these numbers are only for information. The atoms then move, by 1.3 amu^½ Å in mass-weighted distance, and give 0.08 eV to phonons, so the emission peaks at 0.52 eV. Of that relaxation, 0.03 eV is the correction for the cell's size, mostly for the ions' polarisation beyond it. The motion and its forces are only those within the cell. They relax too little within the cell for the phonons' energy to be told from noise, but by a classical estimate the band is 0.15 eV wide at half its height at 300 K. As it came, that energy is 20 meV, for a Huang–Rhys factor of 3.9, which is only for information. The two states' parabolas cross 0.86 eV up, which is the classical barrier to capture without light. Any error in HSE06's gap passes into these energies. This capture is at the level (0/−1), 0.60 eV above the valence-band top and 0.42 eV below the conduction-band bottom. That isn't among the levels above, since the state at a charge of 0 misses being stable by 0.12 eV where it comes nearest. In that state, with one unpaired electron and 72% of the atoms' spin on six Nb, its 4 nearest Ru (at first 2.67 Å away) move about 0.05 Å inwards, and its 6 nearest Nb (at first 3.08 Å away) move by under 0.05 Å on average.", "The energy at a charge of −3 turns on whether one of its orbitals shifts with a band edge from r²SCAN to HSE06, so neither that nor its levels are settled. The charge 0 misses being stable by 0.12 eV. But its electron is taken to move with the conduction-band bottom from r²SCAN to HSE06, which adds 0.17 eV, while those at −1 aren't, in much the same structure. So it may be stable, and its energy and levels aren't settled. The charge −2 misses being stable by 0.12 eV. But its electron is taken to move with the conduction-band bottom from r²SCAN to HSE06, which adds 0.17 eV, while those at −3 aren't, in much the same structure. So it may be stable, and its energy and levels aren't settled. Whether a charge more negative than 0 is stable isn't known, since that turns on an energy that this method can't give.", "These numbers aren't settled, and are only for information. The charges that came out stable are +1, −1 and −3. With the Fermi level at the valence-band top, the formation energy came out at 4.88 eV at a charge of 0, 5.49 eV at −1, 6.55 eV at −2 and 7.39 eV at −3. Counted from the valence-band top, the runs put the level (+1/−1) at 0.73 eV and the level (−1/−3) at 0.95 eV.", "The remaining notes are on the crystal's structure and ground state.", "Without spin–orbit coupling, a narrow gap in r²SCAN of a compound of Sb, Te, Hg or Tl can be too wide as well as too narrow."]}, "run_times": {"this_property": ["Our DFT code, r²SCAN single point (3 atoms, 6×6×6 k-mesh): 6 s on 4 vCPUs (AMD EPYC).", "Our DFT code, HSE06 single point with band energies (3 atoms, 6×6×6 k-mesh, bands at 3 k-points): 20 s on 16 vCPUs (AMD EPYC).", "Our DFT code, r²SCAN single point with band energies (3 atoms, 7×7×7 k-mesh, bands at 4 k-points): 5 s on 4 vCPUs (AMD EPYC).", "Our DFT code, r²SCAN DFPT Γ-point phonons, permittivity and Born charges with their ground state (3 atoms, 6×6×6 k-mesh, further k-points of its own for the field's response): 14 s on 4 vCPUs (AMD EPYC).", "pydefect, finite-size charge corrections, 21 runs: 2 to 3 s each on 4 vCPUs, summing to 52 s.", "Its runs, timed or not, include those on the perfect crystal, and any on an element, but not those behind its hull of competing phases."]}}